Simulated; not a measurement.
{"formula": "La3RuAg2", "space_group": "P2/m", "property": "orbital make-up of the electronic states", "method": {"name": "r²SCAN, with Löwdin's projections of the states", "program": "our DFT code", "known_error": "In our tests on 61 crystals, our DFT code and VASP agreed within 0.05 eV on a centre and 1 point on a share nine times in ten, but another choice of orbitals often changes a share by 10 to 60% of itself, and typically moves a centre by 0.1 eV, or by 0.3 for an early metal's d and 0.7 for a metal's p."}, "notes": ["Our DFT code projects the states on free atoms' orbitals, made orthogonal by Löwdin's method, and our own script averages over energy, so counts and shares are approximate.", "A shell's centre is the mean energy of the middle 80% of its filled states, over all its element's atoms, and its marks are the means around their 10% and 90% points. Its count includes its share of the bonds, so a formally empty shell has one too.", "Energies are from the Fermi level, and states are counted down to −12 eV, or −17 for La 5d. A shell may have gaps between its marks, so its centre is a mean and needn't be a level. Weight in a distant band can pull a mark far out, and the centre too.", "Densities of states are of both spins, and are converged to about 5%, except beside narrow peaks and in dips. Those at the Fermi level are averaged over about 0.1 eV, so beside a steep edge they take in its tail.", "The rest of the states lies in shells that aren't named, such as most elements' outer s, or in no orbital, as between the atoms. Most metals' empty p shells aren't projected on, so their neighbours' counts and shares take in part of that weight.", "The d shell of La is wide enough to take in part of the neighbours' states, so its weight in the filled states and at the Fermi level can be too high.", "The f shell of La is empty in the free atom, so its count is mixed in from other states, and its weight in the filled states and at the Fermi level depends much on the projection."], "values": {"filled_shells": {"La 5d": {"electrons_per_atom": 2.3, "centre_eV": -1.93, "lower_mark_eV": -4.5, "upper_mark_eV": -0.3}, "La 4f": {"electrons_per_atom": 0.2, "centre_eV": -1.54, "lower_mark_eV": -4.2, "upper_mark_eV": -0.2}, "Ru 4d": {"electrons_per_atom": 7.4, "centre_eV": -1.76, "lower_mark_eV": -2.6, "upper_mark_eV": -1.0}, "Ag 4d": {"electrons_per_atom": 9.7, "centre_eV": -5.17, "lower_mark_eV": -5.4, "upper_mark_eV": -4.8}}, "states_at_the_fermi_level_per_eV_per_atom": 0.81, "mean_states_per_eV_per_atom_in_ranges_from_the_fermi_level": {"−1.5 to 0 eV": 0.64, "−0.3 to 0 eV": 0.69, "0 to 0.3 eV": 0.86, "0 to 1.5 eV": 0.99}, "shares_at_the_fermi_level_percent": {"La 5d": 57, "Ru 4d": 10, "La 4f": 7, "Ag 4d": 2, "the rest": 23}, "states_at_the_fermi_level_per_eV_per_atom_of_its_element": {"La 5d": 0.94, "La 4f": 0.11, "Ru 4d": 0.51, "Ag 4d": 0.061}}, "structure": {"cell": {"a": 5.303, "b": 7.629, "c": 8.071, "beta": 108.3}, "sites": [["La", "2i", 0, 0.2299, 0], ["La", "4o", 0.3202, 0.2273, 0.6464], ["Ru", "2m", 0.1186, 0, 0.3234], ["Ag", "1d", 0.5, 0, 0], ["Ag", "1e", 0.5, 0.5, 0], ["Ag", "2n", 0.1666, 0.5, 0.3211]], "relaxed_in": "r²SCAN", "starting_structure": "a calculated one from the Alexandria database"}, "ground_state": {"method": "r²SCAN", "program": "our DFT code", "energy_above_hull_meV_per_atom": 57, "magnetic_order": "none"}, "notes_on_the_results": {"notes": ["Within 1.5 eV of the Fermi level the density of states, per eV and atom and averaged over about 0.1 eV, is highest (1.63) at the lower end of that range. Within 1.5 eV of the Fermi level it is lowest (0.41) at −0.95 eV."]}, "run_times": {"this_property": ["Our DFT code, r²SCAN single point with density of states (12 atoms, 175 k-points, 1,053-point k-mesh for the density of states): 59 s on 16 vCPUs (AMD EPYC)."]}}